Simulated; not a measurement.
{"formula": "TeO2", "space_group": "C2/c", "property": "point defect", "of": {"defect": "F on O's site"}, "method": {"name": "DD-RSH-CAM supercell at one k-point, with the atoms held where r²SCAN+rVV10 left them after a search in PBEsol, and corrected for its size", "program": "VASP 6.6.1, with our DFT code for the band gap and the permittivities, and pydefect 0.10.1 for the correction", "known_error": "Seventeen donors' levels were 0.19 eV from measured ones on average, but the six deeper than 0.1 eV were 0.4 off and the worst 1.7."}, "notes": ["Charges from +1 to −1 were calculated, in a supercell of 48 atoms whose images lie 9.5 Å apart. There, at one mean-value k-point, away from Γ, VASP relaxed eleven defect structures with PBEsol, and then, with r²SCAN+rVV10, the best at each charge that the defect held. A relaxation stops, often at its first step in the second functional, once it is predicted to gain under 4 meV more in the first or 8 meV in the second, and that gain is counted. One that runs out of steps may have up to 50 meV left. The size correction (after Kumagai and Oba) uses a static permittivity of 5 to 21 by axis.", "Only the nearest neighbours are listed, so longer bonds may be left out.", "In our tests on nine oxides of Zn, Cd or main-group metals, DD-RSH-CAM's gap was always wider than the measured one, by 0.7 eV on average. So this gap may be too wide, and levels may lie nearer one edge or both than is given.", "The remaining notes are on the crystal's structure and ground state.", "The gap in r²SCAN+rVV10 is typically 20 to 30% too narrow, by our tests."], "caution": "Some of these results are doubtful; see the notes after them.", "structure": {"cell": {"a": 7.236, "b": 4.925, "c": 5.256, "beta": 101}, "sites": [["Te", "4e", 0, 0.1785, 0.25], ["O", "8f", 0.1559, 0.0791, 0.6155]], "relaxed_in": "r²SCAN+rVV10", "starting_structure": "a calculated one from the Alexandria database"}, "values": {"host_band_gap_eV": 4.68, "stable_charges": [1, -1], "further_charges_may_be_stable": true, "transition_levels": [{"charges": "+1/-1", "above_valence_band_eV": 3.38, "below_conduction_band_eV": 1.3}]}, "ground_state": {"method": "r²SCAN+rVV10", "program": "our DFT code", "energy_above_hull_meV_per_atom": 11, "magnetic_order": "none"}, "notes_on_the_results": {"notes": ["VASP then ran DD-RSH-CAM on three of the defect's structures and on the perfect cell, with the atoms held. Those are the states that were stable in r²SCAN or might become so, and the hybrid hasn't tested any other charge. The valence-band top is the perfect cell's highest level, moved by r²SCAN's step from its k-point to the true top, and the gap of 4.7 eV is DD-RSH-CAM's by our DFT code. These values leave out spin–orbit coupling, which narrows the ground state's gap by 0.05 eV. DD-RSH-CAM's share of exact exchange falls from 100% at short range to 22% at long range, which is the inverse of the crystal's electronic permittivity, and is half way between at 0.4 Å.", "As the Fermi level rises through the gap, the defect's charge goes from +1 to −1. (+1/−1) lies 3.38 eV above the valence-band top and 1.30 eV below the conduction-band bottom. It takes more than one electron at once, but there the charge 0 lies 0.07 eV higher, so near that a negative U isn't shown.", "Counting from the valence-band top, the study from r²SCAN+rVV10's energies, in HSE06's gap of 3.8 eV, has (+1/−1) at 2.49 eV. That puts (+1/−1) 1.28 eV below HSE06's conduction-band bottom.", "At a charge of +1, it has 1 Te at 2.00 Å, where O had 2 Te at 1.92 to 2.09 Å (of which 1 Te is now 2.46 Å away). At a charge of −1, it has 2 Te at 2.15 to 2.55 Å and 1 O at 2.56 Å, where O had 3 Te at 1.92 to 2.73 Å and 1 O at 2.61 Å (of which 1 Te is now 2.90 Å away), and lies 0.5 Å off the site, and one Te atom has moved 0.8 Å away from the defect's site.", "At a charge of −1, DD-RSH-CAM leaves a force of 1.0 eV/Å, net of any in the perfect cell, on an atom, so that state might gain up to some tenths of an eV by relaxing.", "The remaining notes are on the crystal's structure and ground state.", "The crystal lies 11 meV per atom above another structure of this formula, a measured one (COD 1530871) in space group P4_32_12, whose strongest bonds, judged by their lengths, form a three-dimensional network."]}, "run_times": {"this_property": ["Our DFT code, r²SCAN DFPT permittivity and Born charges with their ground state (6 atoms, 128 k-points, further k-points of its own for the field's response): 8 s on 16 vCPUs (AMD EPYC).", "Our DFT code, RPA@r²SCAN dielectric matrix at one q-point with its ground state (6 atoms, 9 k-points, 825 empty bands, 150 eV screening cutoff): 13 s on 4 vCPUs (AMD EPYC).", "Our DFT code, DD-RSH-CAM single point (6 atoms, 75 k-points): 25 s on 16 vCPUs (AMD EPYC).", "Our DFT code, DD-RSH-CAM's screened stand-in single point with band energies (6 atoms, 75 k-points, bands at 4 k-points): 34 s on 16 vCPUs (AMD EPYC).", "Our DFT code, r²SCAN single point, 2 runs (6 atoms): 4 s (128 k-points) and 5 s (400 k-points) on 4 vCPUs (AMD EPYC).", "Our DFT code, r²SCAN single point with band energies, 3 runs (6 atoms, 128 k-points): from 5 s (bands at 58 k-points) to 10 s (bands at 180 k-points) on 4 vCPUs (AMD EPYC), summing to 20 s.", "Our DFT code, HSE06 single point with band energies (6 atoms, 75 k-points, bands at 4 k-points): 20 s on 16 vCPUs (AMD EPYC).", "Our DFT code, r²SCAN single point with band energies (6 atoms, 192 k-points, bands at 4 k-points): 8 s on 4 vCPUs (AMD EPYC).", "Our DFT code, r²SCAN DFPT Γ-point phonons, permittivity and Born charges with their ground state (6 atoms, 128 k-points, further k-points of its own for the field's response): 16 s on 16 vCPUs (AMD EPYC).", "pydefect, finite-size charge corrections, 12 runs: 2 to 3 s each on 4 vCPUs, summing to 30 s.", "Its runs, timed or not, include those on the perfect crystal, and the semilocal search for the defect's structures."]}}